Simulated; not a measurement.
{"series": "Loss of X from Si(OH)X3 as a radical, in the gas", "what_changes": "the ligand X", "about": "These values are gathered from the members' own records, and the series may have further members that aren't given here. A pair of members is compared in the methods that have both. The methods disagree on it if two put it in opposite orders, each by more than any stated margin, and it's otherwise too close to tell if one is within that margin. Signs are counted likewise. A percentage is null where the mean size is within the margin. Agreement between methods doesn't show that they're right.", "quantities": [{"quantity": "the reaction's enthalpy at 298 K, in kJ/mol", "methods_and_checks": ["Single points, in Gaussian bases, on PBE0-D3(BJ) structures, with shared vibrational and spin–orbit terms. CCSD(T) is in a triple-zeta basis, with MP2's correction to quadruple zeta. A member may never have been made. The check that follows covers only the members that are marked as within it. On 36 measured main-group bond enthalpies (nearly all to H, halogens or alkyls, and none of them to Ga or In), ωB97M-V is off by a mean of 10 kJ/mol (3.1%), and passes the marks that were set beforehand."], "members": [{"member": "SiH3(OH) (X = H)", "note": "It's within the check.", "ωB97M-V": 389.4, "PBE0-D3(BJ)": 366.7, "r²SCAN-D4": 367.7, "ωB97M(2)": 389.2, "CCSD(T)": 388.6}, {"member": "SiMe3(OH) (X = Me)", "note": "It's within the check.", "ωB97M-V": 398.7, "PBE0-D3(BJ)": 376.0, "r²SCAN-D4": 360.0, "ωB97M(2)": 396.6, "CCSD(T)": 388.7}, {"member": "SiF3(OH) (X = F)", "note": "It's within the check.", "ωB97M-V": 683.1, "PBE0-D3(BJ)": 655.5, "r²SCAN-D4": 664.6, "ωB97M(2)": 677.7, "CCSD(T)": 687.7}, {"member": "SiCl3(OH) (X = Cl)", "note": "It's within the check.", "ωB97M-V": 474.7, "PBE0-D3(BJ)": 456.0, "r²SCAN-D4": 454.3, "ωB97M(2)": 469.8, "CCSD(T)": 464.6}, {"member": "Si(NMe2)3(OH) (X = NMe2, dimethylamido)", "ωB97M-V": 424.5, "PBE0-D3(BJ)": 393.5, "r²SCAN-D4": 377.0, "ωB97M(2)": 422.8, "CCSD(T)": 420.2}, {"member": "Si(OH)(OMe)3 (X = OMe, methoxo)", "ωB97M-V": 518.9, "PBE0-D3(BJ)": 486.0, "r²SCAN-D4": 480.2, "ωB97M(2)": 519.3, "CCSD(T)": 525.2}, {"member": "Si(OH)(OtBu)3 (X = OtBu, tert-butoxo)", "ωB97M-V": 536.2, "PBE0-D3(BJ)": 498.3, "r²SCAN-D4": 492.4, "ωB97M(2)": 531.1}], "agreement": {"margin": 4.0, "all methods": {"on_each_member's_sign": {"agree": 7, "disagree": 0}, "on_each_pair's_order": {"agree": 20, "disagree": 1}}, "PBE0-D3(BJ) against ωB97M-V": {"on_each_member's_sign": {"agree": 7, "disagree": 0}, "on_each_pair's_order": {"agree": 21, "disagree": 0}, "mean_difference": -27.6, "mean_absolute_difference_as_percent_of_the_mean_size": 5.6, "mean_absolute_difference_in_changes_between_members_as_percent_of_their_mean_size": 6.9}, "r²SCAN-D4 against ωB97M-V": {"on_each_member's_sign": {"agree": 7, "disagree": 0}, "on_each_pair's_order": {"agree": 20, "disagree": 1}, "mean_difference": -32.8, "mean_absolute_difference_as_percent_of_the_mean_size": 6.7, "mean_absolute_difference_in_changes_between_members_as_percent_of_their_mean_size": 12.1}, "ωB97M(2) against ωB97M-V": {"on_each_member's_sign": {"agree": 7, "disagree": 0}, "on_each_pair's_order": {"agree": 21, "disagree": 0}, "mean_difference": -2.71, "mean_absolute_difference_as_percent_of_the_mean_size": 0.6, "mean_absolute_difference_in_changes_between_members_as_percent_of_their_mean_size": 2.4}, "CCSD(T) against ωB97M-V": {"on_each_member's_sign": {"agree": 6, "disagree": 0}, "on_each_pair's_order": {"agree": 14, "disagree": 0, "too_close_to_tell": 1}, "mean_difference": -2.38, "mean_absolute_difference_as_percent_of_the_mean_size": 1.2, "mean_absolute_difference_in_changes_between_members_as_percent_of_their_mean_size": 6.9}}}, {"quantity": "the length of the bond that breaks, in Å", "methods_and_checks": ["Relaxed in PBE0-D3(BJ), in the DFT code. On 33 measured gas-phase bond lengths, PBE0-D3(BJ) is off by a mean of 0.009 Å (0.5%), and passes the marks that were set beforehand."], "members": [{"member": "SiH3(OH) (X = H)", "PBE0-D3(BJ)": 1.488}, {"member": "SiMe3(OH) (X = Me)", "PBE0-D3(BJ)": 1.87}, {"member": "SiF3(OH) (X = F)", "PBE0-D3(BJ)": 1.572}, {"member": "SiCl3(OH) (X = Cl)", "PBE0-D3(BJ)": 2.031}, {"member": "Si(NMe2)3(OH) (X = NMe2, dimethylamido)", "PBE0-D3(BJ)": 1.716}, {"member": "Si(OH)(OMe)3 (X = OMe, methoxo)", "PBE0-D3(BJ)": 1.625}, {"member": "Si(OH)(OtBu)3 (X = OtBu, tert-butoxo)", "PBE0-D3(BJ)": 1.624}]}]}